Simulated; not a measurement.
{"film": "ZrAl3", "face": "D0₂₃-ZrAl₃(110)", "precursor": "Zr(N(CH3)2)4", "co_reactants": ["Al(N(CH3)2)3", "H2"], "about": "A calculated cycle of thermal atomic layer deposition (ALD), in growth on one face of the film itself, so it says nothing of nucleation on another material. Its values are calculated, and use a measurement only where they say so. The precursor and the process may never have been tried, and volatility wasn't calculated. * marks an adsorbed species, (g) a gas and (s) a solid. Formulas show which atoms are joined, and no multiple bonds.", "caveat": "In rev-vdW-DF2's tests of this slab with Cl, CO and an adatom, a finer k-mesh than the energies' moved an energy of adsorption by up to 0.03 eV (1.9%), a wider cell (where the site was the same) by 0.01 eV (0.7%), and more held layers by 0.05 eV (3.6%), where the percentages are of those energies' mean size. The film is taken to be this form of the crystal, though it may grow in another, or be amorphous.", "series": ["Thermal ALD on D0₂₃-ZrAl₃(110) with Al(N(CH3)2)3 and then H2, in which the metal's precursor changes", "Thermal ALD on D0₂₃-ZrAl₃(110) from Zr(N(CH3)2)4, in which the co-reactant changes", "Thermal ALD from Zr(N(CH3)2)4 and Al(N(CH3)2)3 and then H2, in which the film or its face changes"], "conditions": "Zr(N(CH3)2)4 at 10 Pa for 2 s, then Al(N(CH3)2)3 at 100 Pa for 10 s, then H2 at 100 Pa for 10 s, each followed by 5 s in vacuum. Single Al(N(CH3)2)3 units are in equilibrium with larger molecules, which are taken to land as such units with no barrier.", "method": {"slab": "The slab was cut from the crystal at rev-vdW-DF2's lattice (a = 4.007, c = 17.296 Å), and is 8.6 Å thick, with its lowest 57% of atoms held and Al outermost. In rev-vdW-DF2 it had the lowest surface energy of 26 endings of 5 low-index faces that aren't polar, each in its smallest cell, at chemical potentials midway between those of the film's equilibria with its two neighbouring solids.", "dft": "Plane-wave PAW DFT in our DFT code. Each adsorbed fragment and each step was calculated alone on a slab about 11 to 14 Å wide. Learned potentials proposed poses and paths, and rev-vdW-DF2 gave the structures and the adsorbates' harmonic vibrations. r²SCAN+rVV10, optB88-vdW and RPBE are single points on those. optB88-vdW is close kin to rev-vdW-DF2, so their agreement shows little. RPBE has no dispersion, and can leave a molecule unbound on those structures, which acts as a false barrier to its landing, so its kinetics means little for bulky precursors.", "network": "The steps were listed by rule: the loss of each ligand, the scissions of small fragments, chosen transfers of H and of ligands, and the ways to volatile products. A step outside that list may be faster. A metal complex or silane that any of our cycles doses is taken only in the pose in which it lands, even where a step makes it on the face. Some have a form that is lower by 0.2 to about 2 eV, so such a step can be far too slow. A larger ligand breaks down only by the one or two routes that a rough search with the learned potential PET-MAD found easiest, and takes H in one order. That choice matters: for one Ru precursor, adding other cycles' carbon fragments cut the growth 7 to 600 times, and the precursor's own deposition thousands of times. The co-reactant by itself runs on all this cycle's steps, which depend on the precursor's ligands, so its own deposit, and whether growth counts as self-limited, can differ greatly between cycles on one face.", "rates": "Harmonic transition-state theory, on the adsorbates' own modes less a saddle's lowest, with those under 50 cm⁻¹ raised to that, and ideal gases with their full entropy. There's no tunnelling, and equivalent paths count once. Diffusion and a molecule's landing in its adsorbed state are assumed to have no barrier. An atom joins or leaves a solid, with no barrier, as a bare adatom. On a flat face a lone one usually lies well above the solid, so the last ligand may leave more easily at a real step or island. A metal atom can also do so with one of the face's O, as at a kink, and in a further run with one halogen. Either can give etching, which may or may not be real. Where DFT's layers of a compound film's own elements, or of Al or Zn, gather into islands, atoms also pass straight between those and the solids, which can speed etching as well as growth, though a step's values are a lone adatom's. Other atoms first have to leave theirs.", "simulation": "Our own mean-field rate equations, with 15 sites a nm² and nothing fitted to measurements, ran from the clean face for up to 100 cycles. Residues can go on building up for thousands, so even a growth that isn't marked as still changing may later fall, or stop. By-products never return, one with a metal, Si or B but no C or H leaves no faster than its vapour pressure in that functional allows (where it isn't also a reactant, and the calculated solids and 100 Pa of O2 can make it up; RPBE's is often many powers of ten above the others', and can give false etching), and the face keeps its structure. In a cycle, residues stay on top and block the face, and a solid that their chemical potentials favour is only noted. The precursor was also run by itself, on the steps that all its cycles on this face share, and once more with its metal's carbides, nitrides, oxides and phosphides free to grow and one atomic layer of the film within reach. Any carbon of its own can also become graphite, with no barrier, in a third such run, and in no other. In those three its own O, and its N except on a nitride, are crowded as its other fragments are. No other solid has a surface of its own, so the model can miss the growth of an oxide that ends a real window. The cycles ended sooner only where they repeated exactly, or were very slow to integrate. Any others are marked as still changing if their deposit varied by over 5% plus 0.005 atoms a nm² in the last 30, unless they swing. A swing's mean can depend on the time steps. The metal and each calculated compound of the film's two elements can grow, with no barrier to nucleation or to mixing, though a bare metal atom reaches a compound only through its pure solid, and one atomic layer of the earlier film can react in each cycle, or in the whole of a reactant's run by itself. Many windows rest on that depth. Bare foreign adatoms that are under 1e-20 a site name no solid, unless the face also holds islands of them, or bare carbon chains.", "crowding": "A fragment's binding weakens as in DFT's layers of it, or of one with the same two or more atoms other than H, and steeply beyond the densest, which a small cell can make too sharp for a large ligand. Any other, and NH3, is raised by the layer's spreading pressure times its van der Waals footprint, and if it's volatile by at most its binding. Any attraction in DFT's layers is left out, unless single atoms gather into islands. A gas with a calculated vapour pressure counts as volatile above 1e-4 Pa, a sharp switch that can itself start or stop the growth. Only this cycle's own layers lend their curves, so another cycle on this face may crowd the same fragment differently. A molecule that may lie on top of the layer takes almost no room, so one that evaporates slowly can pile up past a layer. A metal complex's saddle is raised as its reactants are, and any other by the mean of its two sides. There are no hydrogen bonds between unlike species, so NH3 and H2O are hindered too much. In 5678 of our rev-vdW-DF2 calculations of a fragment or a saddle in a layer of another, made after this rule was chosen, the mean rise was 0.52 eV, and 0.80 eV by this rule, whose mean error was 0.50 eV (77% of the rises' mean size). 40% of those layers were of O, CO, Cl or F, and 75% on pure metals. A full layer can jam, since a step's products need their whole size in it, which can give a false lack of growth. Growth can be very sensitive to those sizes: making one residue 7% smaller cut one cycle's a hundredfold, and giving fragments that differ only in H their own sizes, in place of one, moved some onsets by over 200 K, in several functionals alike. The model also assumes that H crowds only H, that bare metal atoms crowd only each other, that a co-reactant's own O, N, halogen, Si, B, Al or Zn species crowd only each other (but for O beside a halide or oxide precursor), and that all the rest crowd each other. In DFT's layers those groups do crowd each other. The assumption stands in for a real layer's defects and for reactions on top of it, so the groups' amounts can add up to more than a real face holds. One further run has a single group. Where a layer was calculated in two cells, and its lone fragment binds more strongly in the wider one than in the narrower, that gain is left out, as is any smaller repulsion."}, "checks_against_measurements": ["This model missed our pass mark against published processes (70% of each outcome right, and temperatures within 50 K, better than guessing their median and 75% in order). So did an earlier version, whose cases guided its changes. It ran at its own doses, on flat faces, and is fitted to no case, but wasn't built blind to any. Growth counted, self-limited or not, at any temperature that the paper tried, unless one foreign solid stayed favoured. The figures are rev-vdW-DF2's. Its new cases are too few for a pass. Of 6 processes that grew the metal, it grew it in 3, but all of those are just old cases with one more dose. In 6 that grew an oxide or a nitride, it grew no metal, but nothing else either. For 7 precursors, its temperatures of decomposition were a mean 219 K from the published ones (42% of the absolute temperature; +162 K with its sign), or 120 K (23%; +40 K) if their carbon can become graphite, against 85 K for guessing their median. Many of the published ones are only upper bounds, and one is disputed. On the old cases, which are no test of the changes, it grew the metal in 19 of the 24 that did (RPBE in 4, and rev-vdW-DF2 in 2 if every adsorbate crowds every other), and wrongly in 3 of the 11 that didn't. It was off by 78 K (16%; +58 K) in 18 lowest reported temperatures of growth, against 47 K for guessing, and by 267 K (50%; +255 K) in 8 of decomposition, or 126 K (24%; +37 K) with graphite, against 86 K. Temperatures outside 50 to 650 °C count as those ends, and without graphite 9 of the 15 precursors didn't decompose below 650 °C. Most of the processes that grew the metal burn the ligands of Ru, Rh or Ir, and none confirms the model's growth from a chloride, or of a silicide or an aluminide.", "The model also missed our pass mark on published processes for Co, Cu, Ni, Pt, W and four nitrides, with no silicide or aluminide among them. They were listed beforehand, but the model was then changed after runs on closely related cycles, and a few weren't calculated. In rev-vdW-DF2 it grew the metal in 13 of 15 that did (7 if every adsorbate crowds every other, and 4 in RPBE), though two of those were only a Cu precursor's own decomposition. The count stayed at 13 until more of nitrogen's steps were added, which made it 14, but that came after these results had been seen, so the gain is no test. It grew the metal in just 2 of 12 more that had been set aside as poorer tests. It grew a conducting nitride in 2 of 10 that did, and only from 450 °C. Of 28 that gave an oxide, another nitride or nothing, it wrongly grew the conductor in 11 (4 with that crowding), and nothing in 14. With O₂ or O₃ as the only co-reactant, all 12 processes of Co, Cu, Ni and W really gave oxides, but it gave the metal in 7. It was off by a mean 122 K (23% of the absolute temperature; +89 K with its sign) in 11 lowest reported temperatures of growth, most of all on the nitrides, against 79 K for guessing their median. In 11 temperatures of decomposition, many only bounds and none on Cu or Ni, it was off by 264 K (51%; +264 K), or 135 K (26%; +84 K) with graphite, against 66 K. Those figures count as 650 °C the 2 that didn't grow below that, and the 7 that didn't decompose (1 with graphite).", "Against the tabulated enthalpies of 26 whole reactions of 12 precursors (halides, carbonyls and RuO₄), for each molecule of precursor, the mean absolute error was 1.57 eV (47% of the mean size) in rev-vdW-DF2, 1.59 (47%) in r²SCAN+rVV10, 1.94 (57%) in optB88-vdW and 1.76 (52%) in RPBE. Every one was too far uphill in every method, so the methods' spread doesn't show this error. VASP repeated three of them in all but RPBE, and was a further 0.05 to 0.36 eV uphill (2% to 13% of the error). In rev-vdW-DF2, 93 differences between them of over 0.3 eV (5.1 on average) were 15% off, and 95% had the right sign. So rev-vdW-DF2 missed our pass mark (0.5 eV and 15%). For 3 that burn two precursors' ligands, the mean absolute error was 5.53 eV (8.9% of the mean size) in rev-vdW-DF2, 4.46 (7.1%) in r²SCAN+rVV10, 5.67 (9.1%) in optB88-vdW and 4.88 (7.8%) in RPBE. So rev-vdW-DF2 missed our pass mark (the same).", "Against 15 barriers of small molecules on Ru, Rh, Ir and NiAl, derived from measurements (three are those of functionals that match molecular beams, one of them RPBE), the mean absolute error was 0.41 eV (46% of the mean size) in rev-vdW-DF2, 0.50 (55%) in r²SCAN+rVV10, 0.35 (39%) in optB88-vdW and 0.16 (18%) in RPBE. On average rev-vdW-DF2 put the 7 from the gas 0.56 eV (77%) too low, the 5 splittings on the surface 0.29 eV (31%) too low and the 3 recombinations 0.28 eV (22%) too high. In rev-vdW-DF2, 29 differences between them of over 0.2 eV (0.87 on average) were 58% off, and 86% had the right sign. So rev-vdW-DF2 missed our pass mark (0.2 eV and 25%, with differences under 50% off and 85% right in sign). RPBE met it. Trends between faces are barely tested. No measured case had a halogen, a precursor or a large ligand, or was on Mo or a silicide.", "Against 9 binding energies of H, O and small molecules on Ru, Rh and Ir, derived from measurements, the mean absolute error was 0.33 eV (29% of the mean size) in rev-vdW-DF2, 0.49 (43%) in r²SCAN+rVV10, 0.33 (29%) in optB88-vdW and 0.29 (25%) in RPBE. In rev-vdW-DF2, all of them were too strong. RPBE's error is mostly that of NH₃ and two alkanes, which it binds too weakly or not at all. In rev-vdW-DF2, 7 differences between them of over 0.2 eV (0.61 on average) were 25% off, and 100% had the right sign. So rev-vdW-DF2 missed our pass mark (0.2 eV and 25%, with differences under 50% off and 85% right in sign). Trends between faces are barely tested. No measured case had a halogen, a precursor or a large ligand, or was on Mo or a compound."], "this_network": {"fragments": 56, "steps": {"with a saddle": 90, "with no saddle on their lowest proposed path": 1}, "layers": 14}, "how_steps_are_given": "Each functional's list is the reaction energy and the barrier (electronic, in eV), and log10 of the rate constant per second at 200, 300 and 400 °C. All are for the bare face, and count from reactants that lie apart, so crowding changes them. A rate is the constant times each reactant's coverage, and a landing's is for one site at its dose's pressure. The bonds and the prefactor are rev-vdW-DF2's, and the prefactor goes with the electronic barrier at 300 °C. The lists of fastest steps rank only scissions, chosen transfers and desorption, and not additions or most other reverse steps, which may be faster.", "cycle": {"simulation": "rev-vdW-DF2's at 300 °C", "outcome": "growth, off the film's composition, with solid ZrN favoured; the deposit rises steeply with a longer dose of Zr(N(CH3)2)4, to several layers; the deposit rises steeply with a longer dose of Al(N(CH3)2)3, to several layers; the precursor by itself deposits more if its residues can form ZrC", "its last cycle's balance for each Zr atom, to two figures, without traces but with side reactions, which an endless supply of gas can make huge": "Zr(N(CH3)2)4(g) → Zr(s) + 3.9 CH3NCH2(g) + 0.14 HCN(g) + 2.2 H2(g)", "route": "One closed route along that cycle's net flows, for one unit of Zr. Others run beside it, so its net reaction needn't be the balance. On balance this route takes up no Al(N(CH3)2)3 and H2.", "net": {"reaction": "Zr(N(CH3)2)4(g) → Zr(s) + 4 CH3NCH2(g) + 2 H2(g)", "electronic energy, and free energy at 200, 300 and 400 °C with each gas at 1 bar, in eV": {"rev-vdW-DF2": [6.55, 2.55, 1.85, 1.15], "r²SCAN+rVV10": [7.2, 3.2, 2.5, 1.8], "optB88-vdW": [6.68, 2.67, 1.97, 1.27], "RPBE": [5.65, 1.64, 0.95, 0.25]}, "agreement": "The functionals agree on the sign at 300 °C, where they differ by up to 1.55 eV, or 85% of its mean size."}, "doses": [{"dose": "Zr(N(CH3)2)4", "sum": "Zr(N(CH3)2)4(g) → Zr(s) + 4 CH3NCH2(g) + 2 H2(g)", "steps": [{"step": "Zr(N(CH3)2)4(g) → Zr(N(CH3)2)4*", "rev-vdW-DF2": [-2.56, 0.0, 3.7, 3.7, 3.6], "r²SCAN+rVV10": [-2.82, 0.0, 3.7, 3.7, 3.6], "optB88-vdW": [-2.67, 0.0, 3.7, 3.7, 3.6], "RPBE": [-0.17, 0.0, -6.2, -6.2, -6.2]}, {"step": "Zr(N(CH3)2)4* → Zr(N(CH3)2)3* + N(CH3)2*", "rev-vdW-DF2": [-1.14, 0.17, 11.1, 11.4, 11.6], "r²SCAN+rVV10": [-1.2, 0.13, 11.5, 11.7, 11.9], "optB88-vdW": [0.21, 10.6, 11.0, 11.2], "RPBE": [-1.29, 0.27, 10.0, 10.5, 10.8], "bonds_at_the_saddle": "Zr–N 3.24 Å", "log10_prefactor": 12.9}, {"step": "Zr(N(CH3)2)3* → Zr(N(CH3)2)2* + N(CH3)2*", "rev-vdW-DF2": [-0.53, 0.94, 2.6, 4.4, 5.6], "r²SCAN+rVV10": [-0.56, 1.09, 1.1, 3.1, 4.5], "optB88-vdW": [-0.48, 0.92, 2.9, 4.6, 5.8], "RPBE": [-0.57, 0.95, 2.6, 4.3, 5.5], "bonds_at_the_saddle": "Zr–N 3.39 Å", "log10_prefactor": 12.6}, {"step": "Zr(N(CH3)2)2* → Zr(CH3NCH2)(N(CH3)2)* + H*", "times": "4", "rev-vdW-DF2": [0.0, 0.55, 8.4, 9.2, 9.7], "r²SCAN+rVV10": [0.0, 0.59, 7.9, 8.8, 9.4], "optB88-vdW": [0.04, 0.6, 7.8, 8.7, 9.3], "RPBE": [0.16, 0.62, 7.6, 8.5, 9.1], "bonds_at_the_saddle": "C–H 1.63 Å", "log10_prefactor": 14.0}, {"step": "Zr(CH3NCH2)(N(CH3)2)* → Zr(N(CH3)2)* + CH3NCH2*", "times": "4", "rev-vdW-DF2": [0.96, 1.47, -1.5, 1.3, 3.2], "r²SCAN+rVV10": [1.08, 1.62, -3.0, 0.0, 2.1], "optB88-vdW": [0.91, 1.38, -0.5, 2.1, 3.9], "RPBE": [0.66, 1.01, 3.5, 5.4, 6.7], "bonds_at_the_saddle": "Zr–N 3.49 Å", "log10_prefactor": 14.2}, {"step": "Zr(N(CH3)2)* → Zr* + N(CH3)2*", "rev-vdW-DF2": [-0.05, 0.97, 1.9, 3.6, 4.9], "r²SCAN+rVV10": [-0.09, 1.06, 0.9, 2.9, 4.2], "optB88-vdW": [-0.04, 0.96, 2.0, 3.7, 4.9], "RPBE": [0.25, 1.26, -1.2, 1.1, 2.7], "bonds_at_the_saddle": "Zr–C 3.46 Å", "log10_prefactor": 12.2}, {"step": "Zr(N(CH3)2)* + N(CH3)2* → Zr(N(CH3)2)2*", "times": "3", "note": "Its lowest proposed path had no saddle. Any further barrier is the height of a pose on that path over the lowest one.", "rev-vdW-DF2": [0.01, 2.0, 3.9, 5.3], "r²SCAN+rVV10": [-0.01, 1.12, 1.1, 3.2, 4.7], "optB88-vdW": [0.0, 1.02, 2.2, 4.1, 5.5], "RPBE": [0.36, 1.41, -2.0, 0.7, 2.5], "log10_prefactor": 13.1}, {"step": "CH3NCH2* → CH3NCH2(g)", "times": "4", "rev-vdW-DF2": [1.59, 1.59, 1.7, 4.6, 6.5], "r²SCAN+rVV10": [1.68, 1.68, 0.8, 3.8, 5.9], "optB88-vdW": [1.64, 1.64, 1.2, 4.1, 6.2], "RPBE": [0.67, 0.67, 11.6, 12.7, 13.1], "log10_prefactor": 18.6}, {"step": "2 H* → H2*", "times": "2", "note": "Its top is the highest of several saddles.", "rev-vdW-DF2": [0.5, 1.0, 2.9, 4.7, 6.0], "r²SCAN+rVV10": [0.6, 1.1, 1.8, 3.8, 5.2], "optB88-vdW": [0.48, 1.07, 2.1, 4.1, 5.5], "RPBE": [0.38, 1.03, 2.6, 4.5, 5.8], "bonds_at_the_saddle": "H–H 1.08 Å", "log10_prefactor": 13.5}, {"step": "H2* → H2(g)", "times": "2", "rev-vdW-DF2": [0.06, 0.06, 11.4, 11.4, 11.3], "r²SCAN+rVV10": [0.05, 0.05, 11.5, 11.4, 11.4], "optB88-vdW": [0.07, 0.07, 11.3, 11.3, 11.2], "RPBE": [-0.01, 0.0, 12.1, 11.9, 11.8], "log10_prefactor": 11.9}, {"step": "Zr* → Zr(s)", "reaction_energy_eV": {"rev-vdW-DF2": -0.55, "r²SCAN+rVV10": -0.43, "optB88-vdW": -0.56, "RPBE": -0.34}}]}]}, "competing_reactions": {"fastest_steps_of_each_reactant_and_ligand": {"Zr(N(CH3)2)4*": [{"step": "Zr(N(CH3)2)4* → Zr(N(CH3)2)3* + N(CH3)2*", "values": "as above"}, {"step": "Zr(N(CH3)2)4* → Zr(CH3NCH2)(N(CH3)2)3* + H*", "rev-vdW-DF2": [-0.27, 0.78, 6.2, 7.4, 8.2], "r²SCAN+rVV10": [-0.31, 0.86, 5.3, 6.7, 7.6], "optB88-vdW": [-0.25, 0.83, 5.7, 7.0, 7.9], "RPBE": [-0.15, 0.92, 4.7, 6.2, 7.2], "bonds_at_the_saddle": "C–H 1.61 Å", "log10_prefactor": 14.3}, {"step": "Zr(N(CH3)2)4* + H* → Zr(N(CH3)2)3* + HN(CH3)2*", "rev-vdW-DF2": [-0.47, 1.24, 0.7, 2.9, 4.5], "r²SCAN+rVV10": [-0.53, 1.3, 0.1, 2.4, 4.1], "optB88-vdW": [-0.34, 1.36, -0.6, 1.9, 3.6], "RPBE": [-0.83, 1.3, 0.0, 2.4, 4.0], "bonds_at_the_saddle": "Zr–N 4.00 Å, N–H 1.51 Å", "log10_prefactor": 13.8}, {"step": "Zr(N(CH3)2)4* → Zr(N(CH3)2)4(g)", "rev-vdW-DF2": [2.56, 2.56, -2.6, 1.9, 5.0], "r²SCAN+rVV10": [2.82, 2.82, -5.3, -0.3, 3.2], "optB88-vdW": [2.67, 2.67, -3.8, 0.9, 4.2], "RPBE": [0.17, 0.17, 13.0, 13.1, 13.1], "log10_prefactor": 24.5}], "Al(N(CH3)2)3*": [{"step": "Al(N(CH3)2)3* → Al(N(CH3)2)2* + N(CH3)2*", "rev-vdW-DF2": [-0.73, 0.57, 6.3, 7.3, 8.1], "r²SCAN+rVV10": [-0.74, 0.62, 5.8, 6.9, 7.7], "optB88-vdW": [-0.65, 0.61, 5.8, 7.0, 7.8], "RPBE": [-0.89, 0.6, 6.0, 7.1, 7.9], "bonds_at_the_saddle": "Al–N 2.85 Å", "log10_prefactor": 12.4}, {"step": "Al(N(CH3)2)3* → Al(N(CH3)2)3(g)", "rev-vdW-DF2": [2.89, 2.89, -10.4, -5.2, -1.5], "r²SCAN+rVV10": [3.07, 3.07, -12.2, -6.7, -2.8], "optB88-vdW": [2.92, 2.92, -10.7, -5.4, -1.7], "RPBE": [1.16, 1.16, 8.1, 10.1, 11.5], "log10_prefactor": 20.3}], "H2*": [{"step": "H2* → H2(g)", "values": "as above"}, {"step": "H2* → 2 H*", "note": "Its top is the highest of several saddles.", "rev-vdW-DF2": [-0.5, 0.49, 5.4, 6.1, 6.6], "r²SCAN+rVV10": [-0.6, 0.51, 5.2, 6.0, 6.5], "optB88-vdW": [-0.48, 0.59, 4.4, 5.3, 5.9], "RPBE": [-0.38, 0.65, 3.7, 4.7, 5.4], "bonds_at_the_saddle": "H–H 1.08 Å", "log10_prefactor": 10.4}], "N(CH3)2*": [{"step": "N(CH3)2* → CH3NCH2* + H*", "rev-vdW-DF2": [0.98, 1.55, -1.7, 1.0, 2.8], "r²SCAN+rVV10": [1.07, 1.67, -3.0, -0.1, 1.9], "optB88-vdW": [0.95, 1.49, -1.1, 1.4, 3.3], "RPBE": [1.18, 1.46, -0.7, 1.8, 3.5], "bonds_at_the_saddle": "C–H 2.05 Å", "log10_prefactor": 14.6}, {"step": "N(CH3)2* → CH3N* + CH3*", "rev-vdW-DF2": [-0.1, 2.13, -7.3, -3.5, -0.8], "r²SCAN+rVV10": [-0.07, 2.31, -9.1, -5.0, -2.1], "optB88-vdW": [-0.21, 2.08, -6.7, -3.0, -0.4], "RPBE": [-0.07, 2.15, -7.4, -3.6, -0.9], "bonds_at_the_saddle": "N–C 2.25 Å", "log10_prefactor": 15.3}]}, "the_precursor_alone": {"about": "One dose and purge of the precursor on the clean face at 400 °C, in rev-vdW-DF2's simulation.", "gases_given_off_less_taken_up_per_nm2": {"CH3NCH2(g)": 830, "H2(g)": 430, "Zr(N(CH3)2)4(g)": -210, "C2H2(g)": 6.2, "HCN(g)": 0.65, "C2H4(g)": 0.25, "HN(CH3)2(g)": 0.11}, "left_on_each_nm2": {"N*": 7.1, "Zr*": 1.2, "C*": 0.89, "C2*": 0.54}, "one_of_its_routes": "Zr(N(CH3)2)4(g) → Zr(s) + 4 CH3NCH2(g) + 2 H2(g)", "steps": [{"step": "Zr(N(CH3)2)4(g) → Zr(N(CH3)2)4*", "values": "as above"}, {"step": "Zr(N(CH3)2)4* → Zr(N(CH3)2)3* + N(CH3)2*", "values": "as above"}, {"step": "Zr(N(CH3)2)3* → Zr(N(CH3)2)2* + N(CH3)2*", "values": "as above"}, {"step": "Zr(N(CH3)2)2* → Zr(CH3NCH2)(N(CH3)2)* + H*", "values": "as above"}, {"step": "Zr(CH3NCH2)(N(CH3)2)* → Zr(N(CH3)2)* + CH3NCH2*", "values": "as above"}, {"step": "Zr(N(CH3)2)* → Zr* + N(CH3)2*", "values": "as above"}, {"step": "N(CH3)2* → CH3NCH2* + H*", "times": "3", "values": "as above"}, {"step": "CH3NCH2* → CH3NCH2(g)", "times": "4", "values": "as above"}, {"step": "2 H* → H2*", "times": "2", "values": "as above"}, {"step": "H2* → H2(g)", "times": "2", "values": "as above"}, {"step": "Zr* → Zr(s)", "values": "as above"}]}, "by_thermodynamics": {"about": "Each reactant's most favourable overall reaction by itself or with the film, whatever its rate, among the calculated solids and this network's gases, by rev-vdW-DF2's free energy at 300 °C.", "Zr(N(CH3)2)4": {"reaction": "40/13 ZrAl3(s) + Zr(N(CH3)2)4(g) → 17/13 Al4C3(s) + 4 AlN(s) + 53/13 ZrC(s) + 12 H2(g)", "electronic energy, and free energy at 200, 300 and 400 °C with each gas at 1 bar, in eV": {"rev-vdW-DF2": [-10.34, -18.18, -19.25, -20.35], "r²SCAN+rVV10": [-10.88, -18.72, -19.79, -20.89], "optB88-vdW": [-12.06, -19.9, -20.97, -22.07], "RPBE": [-5.48, -13.32, -14.39, -15.49]}, "agreement": "The functionals agree on the sign at 300 °C, where they differ by up to 6.58 eV, or 35% of its mean size."}, "Al(N(CH3)2)3": {"reaction": "60/13 ZrAl3(s) + [Al(N(CH3)2)3]2(g) → 32/13 Al4C3(s) + 6 AlN(s) + 60/13 ZrC(s) + 18 H2(g)", "electronic energy, and free energy at 200, 300 and 400 °C with each gas at 1 bar, in eV": {"rev-vdW-DF2": [-12.5, -25.34, -27.14, -29.0], "r²SCAN+rVV10": [-13.19, -26.04, -27.84, -29.7], "optB88-vdW": [-15.01, -27.85, -29.66, -31.51], "RPBE": [-6.61, -19.45, -21.25, -23.11]}, "agreement": "The functionals agree on the sign at 300 °C, where they differ by up to 8.41 eV, or 32% of its mean size."}, "H2": "none"}, "decomposition_in_the_gas": {"method": "Single points in Gaussian bases in our DFT code, on PBE0-D3(BJ) structures, for the single steps that a search with the learned potential OrbMol-v2 found likeliest. Saddles have transition-state theory's rates, and bonds that break without one a ceiling, from rejoining at every collision. The rates are for 10 Pa of the vapour in 100 Pa of N2, and are forward ones alone, so less is lost where the products rejoin. Surfaces, chains and routes of several steps aren't counted, and can be far faster. Against 5 measured rates of silanes' and aluminium alkyls' eliminations at high pressure, the rates were off by a mean factor of 18.1 in ωB97M-V, 19.8 in PBE0-D3(BJ) and 86.0 in r²SCAN-D4. As free-energy barriers, in ωB97M-V, 8 differences between them of over 0.2 eV (0.68 on average) were 29% off, and 100% had the right sign. So ωB97M-V missed our pass mark (tenfold, with differences under 50% off and 85% right in sign). No transition metal's rate was checked, nor the slowing at low pressure. These rates aren't in the simulation.", "Zr(N(CH3)2)4": {"fastest_at_400_°C": "Zr(N(CH3)2)4 → Zr(CH3NCH2)(N(CH3)2)2 + HN(CH3)2", "log10 of the calculated channels' forward rate per second at 200, 300 and 400 °C": {"ωB97M-V": [-5.9, -2.2, 0.6], "PBE0-D3(BJ)": [-6.7, -2.3, 0.8], "r²SCAN-D4": [-6.7, -2.6, 0.5], "ωB97M(2)": [-6.3, -2.5, 0.5]}}, "Al(N(CH3)2)3": {"fastest_at_400_°C": "Al(N(CH3)2)3 → AlH(N(CH3)2)2 + CH3NCH2", "doubts": ["These are the rates of the route through single Al(N(CH3)2)3 alone, and neither the vapour's rate nor a ceiling on it: at 300 °C it's mostly oligomers, which may decompose far faster by themselves.", "Some of these results are doubtful; see the notes after them."], "log10 of the calculated channels' forward rate per second at 200, 300 and 400 °C": {"ωB97M-V": [-10.5, -5.0, -1.2], "PBE0-D3(BJ)": [-9.6, -4.3, -0.5], "r²SCAN-D4": [-8.3, -3.2, 0.4], "ωB97M(2)": [-10.5, -5.0, -1.2], "CCSD(T)": [-10.8, -5.3, -1.4]}, "notes_on_the_results": {"doubts": ["The splitting of Al2(N(CH3)2)6 isn't counted as decomposition. In ωB97M-V, under 0.1% of the formula units in 10 Pa are single Al(N(CH3)2)3 at 100 °C, and 16.8% at 400 °C. The total lacks their reactions with each other, and the oligomers' own channels."]}}, "H2": {"fastest_at_400_°C": "H2 → 2 H", "log10 of a ceiling on the calculated channels' forward rate per second at 200, 300 and 400 °C": {"ωB97M-V": [-39.8, -31.6, -25.8], "PBE0-D3(BJ)": [-38.0, -30.1, -24.5], "r²SCAN-D4": [-39.4, -31.3, -25.6], "ωB97M(2)": [-39.8, -31.6, -25.8], "CCSD(T)": [-40.2, -31.9, -26.1]}}}}, "simulated_growth": {"about": "Simulated every 25 °C. Growth is the metal's atoms a nm² in the last cycle, and counts from 0.15. It's unlimited, as in chemical vapour deposition, if it's over 30 or if a dose of the precursor by itself still deposits over a quarter as much after 200 to 1,900 s of it, on the shared steps, which lack any traps or routes that this cycle's add. That deposit may then still be changing, by tenfold or more. What one reactant deposits otherwise is named at about that share, and etching is a net loss of the metal. Such rates assume an endless supply of gas. Self-limited growth needn't be saturated, since the cycle may clear the residues that stop a reactant by itself. A window is where growth is self-limited, the metal's share of the deposit is within 9 at.% of the film's, the precursor doesn't go on depositing with its residues, and no foreign solid is named. One is named only if it's favoured at the end of every dose (in unlimited growth, of the precursor's), among the elements and the incomplete set of compounds, nearly all binary, that were calculated. The face also has to hold over one atom a nm² of each of its foreign elements, even if only in whole ligands, so a solid may be favoured within a window too. Of several, the one that gains most for each of its atoms is named, though another may be more stable. Where the cycles swing, and no solid passes that test in all of them, one that passes it in over half of them is named. Wherever growth passed those tests as self-limited, up to five cycles were also run with the precursor's dose 100 times as long, and likewise with that of any co-reactant with Al or Zn. The precursor's part of a deposit is its metal, and that co-reactant's is all the rest. Unless that part was then under 4.5 atoms a nm², or under 7.5 times the usual growth, whole runs followed with the dose 10 and 100 times as long, and one that swings gives its mean. A rise from one length to the next is steep if each usual dose's length adds over 0.15 atoms a nm², and over a quarter of the usual growth. Growth doesn't count as self-limited where that part passes 45 atoms a nm² (80 for the precursor on a metal, with a co-reactant of Si or B, or with one of Al or Zn where the precursor alone deposits under 0.15) with or after a steep rise, even if it then levels off. Where the hundredfold dose gave under 45, but over 13.5 and over 22.5 times the usual growth, a dose 1,000 times as long was run too, which counts only if its own rise is steep. All those runs start from the clean face, which a longer dose can poison sooner, so a rise can be missed. The amounts are given up to 400 °C, and not for the further runs. All four functionals put every checked deposition from a halide, a carbonyl or RuO4 too far uphill, by about half of its enthalpy's mean size, so a lack of growth, or etching, may be false even where they agree.", "doubt": "Any metal from the precursor by itself grows at this compound face's rates, though it would soon cover the face, so such growth may be false. The precursor's carbon has no sink in the model's main runs, so any that stays shuts the face, and limits the growth by assumption. A lack of deposition by the precursor alone, or a window's upper end, is therefore no sign that it's stable. In the other limit, if its carbon can also become graphite with no barrier, which may be too easy, the precursor alone first goes on depositing at 225 °C in rev-vdW-DF2. Only bare C atoms and chains become graphite, so any other fragments can jam the face, and delay that by over 100 K. In rev-vdW-DF2 the equations couldn't be integrated at some temperatures up to 400 °C, which count as giving no growth. At 350 °C in rev-vdW-DF2 the cycles don't settle, but swing, and their mean is given. Such swings need the model's uniform layer, and may not be real. In rev-vdW-DF2 at 350 °C a dose converts or removes nearly all of the main solid in the one layer within reach, so with a deeper reach it might go on. Near or below the simulated amounts of N*, DFT's layers rebuild the face or react, so their saturation is unsure, and a real face may go on reacting.", "rev-vdW-DF2": {"°C": [100, 150, 200, 250, 300, 350], "Zr in a cycle": [0, 0.0068, 0.061, 0.24, 4.9, 98], "Al in a cycle": [0, 0, 0.18, 0, 0, 61], "Zr from the precursor alone, with no sink for its carbon": [0, 0, 0.046, 0.068, 1.1, 6.4], "the same if its residues can form solids": [0, 0, 0.059, 0.17, 17, 170], "Zr from the precursor alone, if its residues can form solids, and its carbon graphite, with no barrier": [0, 0, 0.09, 0.83, 21, 200], "atoms from Al(N(CH3)2)3 alone, in one dose after a long exposure of the clean face": [0, 0, 0, -0.17, 0.011, 13], "atoms a nm² in a cycle with longer doses of Zr(N(CH3)2)4": {"275 °C": {"times as long": [1, 10, 100], "Zr": [0.87, 16, 360]}, "300 °C": {"times as long": [1, 10, 100], "Zr": [4.9, 110, 1600]}, "325 °C": {"times as long": [1, 10, 100], "Zr": [25, 460, 5300], "Al": [0.048, 0.011, 0.0071]}}, "atoms a nm² in a cycle with longer doses of Al(N(CH3)2)3": {"300 °C": {"times as long": [1, 10, 100], "Zr": [4.9, 2.8, 8.3], "Al": [0, 0.076, 130]}, "325 °C, where a longer dose's amounts are still changing": {"times as long": [1, 10, 100], "Zr": [25, 28, 31], "Al": [0.048, 49, 580]}}, "still_changing_in_the_last_cycle": "250 °C", "where_the_layer_swings_from_cycle_to_cycle_so_that_the_last_ones'_mean_is_given": "350 °C", "C left in broken ligands by its first dose": [1.9, 1.9, 1.7, 5.1, 5.5, 5.5], "at_225_°C_where_the_cycles_give_no_growth": {"left_on_each_nm2": {"N*": 7.6, "C2H2*": 3.1, "CH2*": 2.3, "Al*": 0.97}, "most_limiting_step": "Zr(CH3NCH2)(N(CH3)2)* → Zr(N(CH3)2)* + CH3NCH2*, in the dose and purge of Zr(N(CH3)2)4. Its barrier on the bare face is 1.47 eV. Made ten times faster both ways, it raises the growth a few cycles later from 0.14 to 0.27, the most of 21 tried that pile up no residue. Over the last 20 of 200 more cycles the mean growth is 0.2 with that haste, and 0.089 without."}}, "r²SCAN+rVV10": {"°C": [100, 150, 200, 250, 300, 350, 400], "Zr in a cycle": [0, 0, 0.0088, 0.19, 0.37, 4.1, 64], "Al in a cycle": [0, 0, 0.018, 0.42, 0, 0, 420], "Zr from the precursor alone, with no sink for its carbon": [0, 0, 0, 0.072, 0.12, 0.074, 1.6], "the same if its residues can form solids": [0, 0, 0, 0.09, 0.32, 3.9, 130], "Zr from the precursor alone, if its residues can form solids, and its carbon graphite, with no barrier": [0, 0, 0, 0.1, 0.25, 15, 130], "atoms from Al(N(CH3)2)3 alone, in one dose after a long exposure of the clean face": [0, 0, 0, 0.12, 0, 0, 91], "atoms a nm² in a cycle with longer doses of Zr(N(CH3)2)4": {"325 °C": {"times as long": [1, 10, 100], "Zr": [1.1, 13, 270]}, "350 °C": {"times as long": [1, 10, 100], "Zr": [4.1, 71, 1200]}, "375 °C": {"times as long": [1, 10, 100], "Zr": [16, 330, 4300], "Al": [0.098, 0.026, 0.011]}}, "atoms a nm² in a cycle with longer doses of Al(N(CH3)2)3": {"375 °C": {"times as long": [1, 10, 100], "Zr": [16, 18, 19], "Al": [0.098, 87, 1500]}}, "still_changing_in_the_last_cycle": "275 to 300 °C", "C left in broken ligands by its first dose": [0.18, 2.0, 2.5, 2.1, 5.2, 5.7, 5.5], "at_225_°C_where_the_cycles_give_no_growth": {"left_on_each_nm2": {"Al(N(CH3)2)2*": 1.8, "Zr(CH3NCH2)(N(CH3)2)*": 1.0, "N(CH3)2*": 0.9, "N*": 0.33}, "most_limiting_step": "Zr(CH3NCH2)(N(CH3)2)* → Zr(N(CH3)2)* + CH3NCH2*, in the dose and purge of Al(N(CH3)2)3. Its barrier on the bare face is 1.62 eV. Made ten times faster both ways, it raises the growth a few cycles later from 0.052 to 0.23, the most of 21 tried that pile up no residue. Over the last 20 of 200 more cycles the mean growth is 0.13 with that haste, and 0.049 without."}}, "optB88-vdW": {"°C": [100, 150, 200, 250, 300, 350, 400], "Zr in a cycle": [0, 0.015, 0.096, 0.57, 18, 290, 930], "Al in a cycle": [0, 0.05, 0.29, 0, 0, 0, 0.14], "Zr from the precursor alone, with no sink for its carbon": [0, 0, 0.039, 0.44, 7.5, 1.2, 5.5], "the same if its residues can form solids": [0, 0, 0.058, 0.72, 120, 520, 1200], "Zr from the precursor alone, if its residues can form solids, and its carbon graphite, with no barrier": [0, 0, 0.077, 6.7, 130, 750, 2900], "atoms from Al(N(CH3)2)3 alone, in one dose after a long exposure of the clean face": [0, 0, 0.011, -0.32, 0, 0, 2.3], "atoms a nm² in a cycle with longer doses of Zr(N(CH3)2)4": {"225 °C, where a longer dose's amounts are still changing": {"times as long": [1, 10, 100, 1000], "Zr": [0.39, 0.96, 23, 620], "Al": [0.97, 0, 0, 0]}}, "still_changing_in_the_last_cycle": "175 °C", "earlier_cycles_that_did_grow_where_the_last_doesn't,_if_ten_or_more": {"200 °C": 11}, "C left in broken ligands by its first dose": [1.5, 1.5, 2.8, 5.1, 5.0, 5.5, 2.4], "at_200_°C_where_the_cycles_give_no_growth": {"left_on_each_nm2": {"CH2*": 7.0, "N*": 4.4, "Al(N(CH3)2)2*": 0.94, "C2H2*": 0.52}, "most_limiting_step": "Zr(CH3NCH2)(N(CH3)2)* → Zr(N(CH3)2)* + CH3NCH2*, in the dose and purge of Zr(N(CH3)2)4. Its barrier on the bare face is 1.38 eV. Made ten times faster both ways, it raises the growth a few cycles later from 0.096 to 0.36, the most of 15 tried that pile up no residue. Over the last 20 of 200 more cycles the mean growth is 0.22 with that haste, and 0.098 without."}}, "RPBE": {"°C": [100, 150, 200, 250, 300, 350, 400], "Zr in a cycle": [0, 0, 0, 0, 0, 0, 0], "Al in a cycle": [0, 0, 0.78, 0.76, 2.0, 810, 980], "Zr from the precursor alone, with no sink for its carbon": [0, 0, 0, 0, 0, 0, 0], "Zr from the precursor alone, if its residues can form solids, and its carbon graphite, with no barrier": [0, 0, 0, 0, 0, 0, 0], "atoms from Al(N(CH3)2)3 alone, in one dose after a long exposure of the clean face": [0, 0, 0.27, 0.76, 140, 640, 930], "still_changing_in_the_last_cycle": "300 to 325 °C", "where_the_film_loses_almost_only_Al,_which_can't_last": "125 °C", "C left in broken ligands by its first dose": [0, 0, 0, 0, 0, 0, 0], "at_275_°C_where_the_cycles_give_no_growth": {"left_on_each_nm2": {"Al*": 12, "N*": 0.059}, "most_limiting_step": "Zr(N(CH3)2)4* → Zr(N(CH3)2)3* + N(CH3)2*, in the dose and purge of Zr(N(CH3)2)4. Its barrier on the bare face is 0.27 eV. Made ten times faster both ways, it raises the growth a few cycles later from 3.9e-08 to 3.9e-07, the most of 51 tried that pile up no residue. Over the last 20 of 200 more cycles the mean growth is 3.9e-07 with that haste, and 3.9e-08 without."}}, "rev-vdW-DF2, if every adsorbate crowds every other": {"50 to 250 °C": "no growth of ZrAl3, with solid ZrN favoured", "275 °C": "unlimited growth, with solid ZrN favoured", "300 to 400 °C": "unlimited growth, with solid ZrN favoured; the precursor by itself deposits more if its residues can form ZrC", "425 to 475 °C": "unlimited growth, with solid ZrN favoured; the precursor by itself deposits more if its residues can form ZrN", "500 to 525 °C": "unlimited growth, with solid ZrN favoured; the precursor by itself deposits more if its residues can form ZrC", "550 to 600 °C": "unlimited growth, with solid ZrN favoured; the precursor by itself deposits more if its residues can form Zr3N4", "625 °C": "unlimited growth, with solid ZrN favoured; the co-reactant by itself, from the clean face, goes on depositing its own metal; the precursor by itself deposits more if its residues can form Zr3N4", "650 °C": "unlimited growth, off the film's composition, with solid ZrN favoured; the co-reactant by itself, from the clean face, goes on depositing its own metal; the precursor by itself deposits more if its residues can form Zr3N4"}}, "one_simulated_cycle": {"about": "Cycle 62 of rev-vdW-DF2's simulation at 300 °C, on each nm². Only the largest amounts are given.", "doses": [{"dose": "Zr(N(CH3)2)4", "gases_given_off_less_taken_up": {"CH3NCH2(g)": 19, "H2(g)": 11, "Zr(N(CH3)2)4(g)": -4.9, "HCN(g)": 0.49, "C2H2(g)": 0.18, "C2H4(g)": 0.0074}, "left_after_its_purge": {"N*": 10, "C2H2*": 3.0, "Zr*": 0.92, "C*": 0.91, "C2*": 0.7, "CH2*": 0.36}, "change_in_solids": {"Zr(s)": 4.9}}, {"dose": "Al(N(CH3)2)3", "gases_given_off_less_taken_up": {"H2(g)": 1.1, "HCN(g)": 0.17, "Al(N(CH3)2)3(g)": -0.027, "AlH(N(CH3)2)2(g)": 0.025}, "left_after_its_purge": {"N*": 10, "C2H2*": 2.0, "C2*": 1.5, "C*": 1.4, "Zr*": 0.92, "CH2*": 0.17}, "change_in_solids": {}}, {"dose": "H2", "gases_given_off_less_taken_up": {"H2(g)": -1.3, "C2H4(g)": 0.16, "HCN(g)": 0.052, "CH4(g)": 0.0059}, "left_after_its_purge": {"N*": 10, "C2H2*": 2.8, "Zr*": 0.92, "C*": 0.91, "C2*": 0.68, "CH2*": 0.36}, "change_in_solids": {}}]}, "simulated_window_up_to_400_°C": {"rev-vdW-DF2": "none", "r²SCAN+rVV10": "none", "optB88-vdW": "none", "RPBE": "none", "agreement": "No functional has one.", "rev-vdW-DF2, if every adsorbate crowds every other": "none"}}